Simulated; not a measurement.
{"material": "amorphous SiO₂/largely crystalline HfO₂ with an oxide layer of 50% V and 50% Y, at 3.6×10¹⁴ cations/cm²", "family": "thinner and thicker dipole layers between amorphous silica and largely crystalline hafnia", "design": {"dopant": "V", "codopant": "Y", "share": 50, "cations": 4}, "added_cations_1e14_per_cm2": {"V": 1.81, "Y": 1.81}, "method": "Learned potentials made this structure. NEP89 quenched the two films, and PET-MAD relaxed them, and then, with every mass set to 25 u, melted the middle of the stack at 5000 K, held it at 3200 K for 4.5 ps, cooled it to 1400 K in 9 ps and then to 100 K, and relaxed it. r²SCAN at 500 eV (PAW, Γ point, dipole correction) then relaxed it for up to 12 steps, towards 0.12 eV/Å. Atoms tagged 0 stayed where the potentials put them, and those tagged 2 moved as one body. The undoped stacks' and crystalline oxides' values were calculated beforehand in the DFT code, with the same PAW files. A threshold shift is the vacuum step of a blank, which is the same stack with a layer of HfO₂, less this stack's. The blank's layer has as many cations as this one. What HSE06 adds to the blank is taken from a blank with eight. No cell was tested for whether bonds still join the silica to the hafnia.", "check_against_measurements": "At this dose the method failed its check. With La, Al and Y, mean shifts from the blank were 0.165 V off, where predicting no shift gives 0.166, though the three came out in the measured order. From the stack with no layer, which wasn't the check's zero, they were 0.05 V off. The measured values were interpolated or scaled from other doses, and the other elements and quantities are unchecked at this one. No measured shift was compared for V. Measured with Y alone, in other stacks: −0.14 V for 0.1 nm of its oxide, and −0.22 V for 0.7 nm (Zheng et al., IEEE Transactions on Electron Devices, 2022).", "limits": "There is no silicon channel, gate metal or fixed charge, and the layer was put at the interface by hand. The potentials have no explicit long-range electrostatics. PET-MAD's energies favour large dipoles more than r²SCAN's do, so it probably exaggerates differences between layers. The slab's free faces can set its gap. The melt's height is fixed by an assumed volume for each oxide, which the added thickness mostly repeats.", "note": "This is one small glass. Its step scatters from glass to glass by 0.6 to 1.2 V, depending on the layer, so only the mean of many is a prediction. A state's shares are as the DFT code divides it among the atoms, and another division would give other shares.", "zero_of_the_shifts": "The blank only adds HfO₂ to HfO₂, which should shift nothing, yet its vacuum step lies 0.21 ± 0.05 V from that of the stack with no layer, for an unknown cause. So the zero of these shifts is unsure by about that much, and those from the blank were mostly more negative than the measured ones. This layer's mean shift is negative from the blank and positive from the stack with no layer, so the calculation doesn't show which way it moves a threshold.", "threshold_shift_of_all_cells_V": {"mean": -0.202, "standard_error": 0.075, "cells": 128, "mean_from_the_stack_with_no_layer": 0.011}, "r2SCAN": {"vacuum_step_hafnia_less_silica_eV": -2.016, "slab_gap_eV": 3.045, "highest_filled_state_shares": {"O": 0.95, "Si": 0.03, "Hf": 0.01, "V": 0.01, "Y": 0.0}, "lowest_empty_state_shares": {"O": 0.23, "Si": 0.01, "Hf": 0.01, "V": 0.75, "Y": 0.0}, "threshold_shift_V": -0.459, "largest_force_left_eV_per_angstrom": 0.093, "dopants": {"V": {"effective_coordination_number": 3.52, "oxygen_bond_angstrom": 1.723, "share_of_its_oxygens_on_Si": 0.38, "share_of_its_oxygens_on_Hf": 0.38}, "Y": {"effective_coordination_number": 5.72, "oxygen_bond_angstrom": 2.303, "share_of_its_oxygens_on_Si": 0.36, "share_of_its_oxygens_on_Hf": 0.64}}, "Si_O_Si_bridges": 42, "oxygens_on_one_Si": 12, "O_O_bonds": 0}, "structure_from_the_learned_potentials": {"cell_angstrom": [10.5, 10.5, 28.0], "elements": "O O O O O O Si Si Si O O O Si O Si Si Si Si O O O O O Si O O O Si O O Si O O O Si O O O Si O O Si O O O O O Si Si O Si O O O O O Si O O Si O Si O Si Si Si O O Si O O O O Hf Hf O Hf Hf O O Hf O O O Hf O O O O O O O Hf O Hf O O O O O Hf Hf O O O Hf Hf Hf O Hf O Hf O O O Hf O Hf O O O O O Hf O O O O O Hf O O Hf O Hf O O O Hf O O Hf Hf O O O O O O V O Y O V O Y", "tags": "110011000000110100011000011101011011011011000001000010111000010101010111122221121222212121222121212221222112111121121212212111122212111111112212111111111111", "positions_angstrom": [[9.759, 1.178, 15.629], [1.553, 5.84, 12.598], [2.245, 6.961, 5.905], [9.739, 0.756, 5.119], [1.483, 0.931, 11.11], [7.328, 10.149, 10.189], [4.377, 3.445, 6.687], [8.325, 4.834, 6.467], [2.793, 5.748, 6.834], [3.972, 4.904, 6.054], [1.731, 2.239, 8.757], [9.006, 8.667, 5.446], [4.765, 1.748, 11.312], [9.092, 6.064, 15.39], [6.05, 4.673, 8.695], [8.227, 0.394, 11.424], [5.438, 9.182, 6.523], [8.047, 7.608, 6.244], [8.058, 1.578, 6.89], [1.42, 3.551, 11.258], [3.661, 7.951, 10.336], [2.16, 9.079, 7.656], [0.265, 2.458, 6.695], [9.608, 6.411, 8.478], [4.755, 3.789, 8.247], [7.179, 3.878, 9.496], [7.002, 6.588, 11.565], [0.686, 10.006, 11.194], [3.973, 8.956, 5.848], [9.42, 3.575, 14.235], [6.451, 1.424, 6.767], [8.538, 1.854, 10.704], [4.275, 1.68, 12.865], [10.213, 9.863, 7.326], [8.439, 5.877, 11.389], [9.311, 6.212, 12.736], [1.187, 9.284, 5.248], [5.489, 6.012, 9.411], [3.574, 0.393, 13.594], [9.506, 5.06, 7.58], [9.271, 6.169, 10.041], [10.116, 0.654, 17.118], [5.422, 9.258, 8.166], [1.712, 4.614, 7.305], [3.032, 2.526, 6.573], [6.487, 8.022, 6.117], [5.645, 2.652, 6.055], [3.919, 6.474, 9.657], [9.346, 2.083, 6.029], [3.34, 6.514, 8.146], [2.411, 8.58, 6.12], [6.914, 4.845, 7.314], [7.601, 0.707, 12.888], [8.411, 7.38, 7.852], [0.471, 9.545, 9.693], [9.669, 10.166, 11.74], [1.997, 2.294, 10.371], [0.404, 7.352, 8.249], [8.251, 6.157, 5.53], [1.647, 2.975, 7.328], [6.047, 0.08, 5.964], [3.171, 8.408, 11.851], [5.942, 1.275, 8.3], [7.536, 3.1, 10.838], [10.173, 9.781, 5.705], [5.956, 10.429, 9.271], [8.738, 3.546, 5.545], [4.942, 0.365, 10.468], [0.667, 8.96, 8.27], [6.108, 2.636, 11.425], [3.787, 9.758, 12.484], [3.594, 2.513, 10.529], [2.35, 3.726, 13.932], [2.049, 4.357, 21.349], [9.046, 4.351, 21.355], [0.297, 0.216, 21.057], [0.302, 6.941, 22.45], [7.065, 7.395, 18.907], [5.779, 9.434, 19.289], [7.3, 5.466, 21.07], [7.303, 10.425, 18.215], [7.3, 0.217, 21.064], [5.551, 5.797, 22.881], [0.281, 2.938, 20.866], [3.798, 1.688, 22.45], [7.478, 5.617, 18.227], [2.047, 0.548, 22.867], [0.932, 1.499, 17.625], [5.546, 2.985, 22.835], [4.666, 0.017, 14.795], [2.057, 8.241, 22.813], [3.816, 8.19, 20.862], [0.293, 1.689, 22.449], [9.976, 6.704, 18.178], [3.807, 6.943, 22.45], [2.615, 7.031, 18.259], [9.053, 8.238, 22.827], [7.106, 8.507, 17.251], [2.053, 5.801, 22.873], [2.041, 2.987, 22.816], [5.552, 9.602, 21.346], [0.233, 8.388, 18.698], [9.049, 0.543, 22.875], [3.802, 0.217, 21.055], [5.557, 8.239, 22.825], [7.148, 3.432, 18.583], [4.832, 1.279, 16.513], [5.552, 4.352, 21.358], [3.257, 2.397, 16.197], [4.131, 3.856, 14.901], [2.147, 4.239, 19.158], [5.63, 6.391, 12.999], [5.544, 0.542, 22.873], [6.076, 1.633, 18.186], [4.409, 9.612, 17.079], [7.296, 1.689, 22.457], [5.69, 2.581, 15.281], [9.048, 9.602, 21.348], [4.432, 4.771, 13.114], [9.055, 5.795, 22.879], [3.806, 2.938, 20.869], [8.919, 1.132, 18.163], [3.804, 5.465, 21.065], [3.782, 8.573, 18.729], [6.901, 0.25, 16.162], [4.068, 5.062, 16.462], [5.132, 6.941, 18.732], [9.04, 2.986, 22.833], [7.294, 2.936, 20.872], [2.05, 9.607, 21.342], [8.824, 9.151, 19.227], [0.298, 5.463, 21.064], [5.839, 9.043, 15.705], [2.016, 9.418, 19.238], [0.55, 3.137, 18.7], [9.173, 3.942, 19.153], [10.447, 9.587, 17.158], [7.039, 5.007, 13.993], [3.776, 5.352, 18.365], [3.871, 7.297, 12.775], [0.296, 8.188, 20.864], [7.304, 6.943, 22.457], [9.2, 5.169, 17.149], [7.306, 8.187, 20.867], [1.571, 8.807, 11.869], [0.342, 4.023, 16.943], [5.41, 4.271, 19.173], [8.278, 4.261, 11.689], [6.054, 7.585, 14.502], [2.503, 4.679, 12.184], [7.893, 3.525, 16.77], [1.144, 2.391, 15.171], [3.315, 5.377, 10.69], [8.727, 5.134, 14.01], [2.143, 0.724, 14.19], [7.834, 1.937, 14.733]]}, "structure_after_r2SCAN": {"cell_angstrom": [10.5, 10.5, 28.0], "elements": "O O O O O O Si Si Si O O O Si O Si Si Si Si O O O O O Si O O O Si O O Si O O O Si O O O Si O O Si O O O O O Si Si O Si O O O O O Si O O Si O Si O Si Si Si O O Si O O O O Hf Hf O Hf Hf O O Hf O O O Hf O O O O O O O Hf O Hf O O O O O Hf Hf O O O Hf Hf Hf O Hf O Hf O O O Hf O Hf O O O O O Hf O O O O O Hf O O Hf O Hf O O O Hf O O Hf Hf O O O O O O V O Y O V O Y", "tags": "110011000000110100011000011101011011011011000001000010111000010101010111122221121222212121222121212221222112111121121212212111122212111111112212111111111111", "positions_angstrom": [[9.759, 0.719, 15.487], [1.56, 5.684, 12.664], [2.245, 6.961, 5.905], [9.739, 0.756, 5.119], [1.47, 0.873, 11.108], [7.321, 10.044, 10.119], [4.377, 3.445, 6.687], [8.325, 4.834, 6.467], [2.793, 5.748, 6.834], [3.972, 4.904, 6.054], [1.731, 2.239, 8.757], [9.006, 8.667, 5.446], [4.763, 1.72, 11.359], [8.983, 5.627, 15.301], [6.05, 4.673, 8.695], [8.189, 0.272, 11.367], [5.438, 9.182, 6.523], [8.047, 7.608, 6.244], [8.058, 1.578, 6.89], [1.296, 3.505, 11.184], [3.614, 7.878, 10.297], [2.16, 9.079, 7.656], [0.265, 2.458, 6.695], [9.608, 6.411, 8.478], [4.755, 3.789, 8.247], [7.143, 3.835, 9.506], [7.015, 6.444, 11.543], [0.681, 9.942, 11.207], [3.973, 8.956, 5.848], [9.362, 3.202, 14.107], [6.451, 1.424, 6.767], [8.459, 1.753, 10.68], [4.31, 1.538, 12.934], [10.213, 9.863, 7.326], [8.478, 5.794, 11.375], [9.301, 6.041, 12.762], [1.187, 9.284, 5.248], [5.473, 5.983, 9.441], [3.581, 0.17, 13.516], [9.506, 5.06, 7.58], [9.304, 6.141, 10.042], [10.123, 0.132, 16.95], [5.422, 9.258, 8.166], [1.712, 4.614, 7.305], [3.032, 2.526, 6.573], [6.487, 8.022, 6.117], [5.645, 2.652, 6.055], [3.886, 6.4, 9.655], [9.346, 2.083, 6.029], [3.34, 6.514, 8.146], [2.411, 8.58, 6.12], [6.914, 4.845, 7.314], [7.492, 0.499, 12.801], [8.411, 7.38, 7.852], [0.468, 9.525, 9.697], [9.653, 10.107, 11.727], [1.95, 2.243, 10.373], [0.404, 7.352, 8.249], [8.251, 6.157, 5.53], [1.647, 2.975, 7.328], [6.047, 0.08, 5.964], [3.148, 8.295, 11.808], [5.942, 1.275, 8.3], [7.511, 3.032, 10.829], [10.173, 9.781, 5.705], [5.954, 10.416, 9.247], [8.738, 3.546, 5.545], [4.971, 0.402, 10.448], [0.667, 8.96, 8.27], [6.081, 2.65, 11.488], [3.832, 9.66, 12.31], [3.529, 2.501, 10.684], [2.289, 3.414, 13.812], [2.026, 3.756, 21.191], [9.023, 3.75, 21.198], [0.274, -0.385, 20.9], [0.279, 6.34, 22.293], [7.04, 6.882, 18.72], [5.76, 8.868, 19.141], [7.277, 4.865, 20.913], [7.284, 9.916, 18.088], [7.277, -0.384, 20.907], [5.528, 5.196, 22.724], [0.258, 2.337, 20.709], [3.775, 1.087, 22.292], [7.436, 5.088, 18.055], [2.024, -0.053, 22.71], [0.933, 0.975, 17.474], [5.523, 2.384, 22.677], [4.616, -0.324, 14.711], [2.034, 7.64, 22.656], [3.793, 7.589, 20.704], [0.27, 1.088, 22.292], [9.938, 6.166, 18.053], [3.784, 6.342, 22.292], [2.584, 6.486, 18.106], [9.03, 7.637, 22.67], [7.06, 8.037, 17.091], [2.03, 5.2, 22.716], [2.018, 2.386, 22.659], [5.529, 9.002, 21.188], [0.216, 7.848, 18.529], [9.026, -0.058, 22.717], [3.779, -0.384, 20.898], [5.534, 7.638, 22.667], [7.133, 2.926, 18.455], [4.78, 0.878, 16.44], [5.529, 3.751, 21.2], [3.212, 1.974, 16.048], [4.115, 3.425, 14.732], [2.126, 3.672, 19.009], [5.562, 6.141, 12.874], [5.521, -0.058, 22.715], [6.076, 1.125, 18.108], [4.366, 9.12, 16.955], [7.273, 1.088, 22.3], [5.671, 2.188, 15.278], [9.025, 9.001, 21.19], [4.334, 4.558, 13.059], [9.032, 5.194, 22.721], [3.783, 2.337, 20.711], [8.932, 0.578, 18.018], [3.781, 4.864, 20.908], [3.761, 8.02, 18.57], [6.868, -0.183, 16.057], [4.06, 4.586, 16.325], [5.112, 6.392, 18.586], [9.017, 2.385, 22.675], [7.271, 2.335, 20.714], [2.027, 9.006, 21.184], [8.799, 8.593, 19.074], [0.276, 4.862, 20.907], [5.792, 8.651, 15.578], [1.996, 8.861, 19.09], [0.517, 2.593, 18.546], [9.151, 3.408, 19.017], [10.432, 9.058, 16.995], [6.977, 4.648, 13.82], [3.749, 4.818, 18.222], [3.865, 7.194, 12.74], [0.273, 7.587, 20.707], [7.282, 6.342, 22.299], [9.169, 4.656, 16.992], [7.283, 7.586, 20.709], [1.554, 8.726, 11.87], [0.319, 3.51, 16.804], [5.374, 3.72, 19.023], [8.357, 4.155, 11.636], [6.06, 7.148, 14.45], [2.453, 4.514, 12.159], [7.909, 2.982, 16.648], [1.079, 2.042, 15.028], [3.276, 5.296, 10.672], [8.662, 4.77, 13.855], [2.108, 0.415, 14.032], [7.812, 1.568, 14.709]]}, "run_times": ["melt and quench of 2 cells with the learned potential PET-MAD, 64 runs (156 atoms): 1,928 to 7,287 s each on 4 vCPUs (AMD EPYC, Intel Xeon).", "r²SCAN relaxation, 128 runs (156 atoms): 80 to 894 s each on 16 vCPUs (AMD EPYC, Intel Xeon).", "HSE06 single point, 4 runs (156 atoms): 507 to 569 s each on 16 vCPUs (AMD EPYC)."]}